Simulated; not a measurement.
{"material": "Boron phosphide on MoS₂, antiparallel", "series": ["One layer on MoS₂, antiparallel, on a common lattice: the upper layer changes", "Boron phosphide on one layer, antiparallel, on a common lattice: the lower layer changes"], "method": "Plane-wave PAW DFT in VASP, with static nuclei and a dipole correction, for a free-standing stack. It's relaxed in r²SCAN+rVV10 at 380 eV and 12×12 k-points, and again in each of rev-vdW-DF2, optB86b-vdW and LDA, on that method's own lattice. The layers are strained to one lattice, at which their tensions cancel, so there is no moiré. HSE06-D3(BJ) gives single points on the r²SCAN+rVV10 structures, at 350 eV and 9×9 k-points. The RPA is a single point on PBEsol's orbitals at the r²SCAN+rVV10 structures, at 350 eV and 6×6 k-points in a cell 18 Å high, extrapolated from a response of up to 150 eV, without its long-wave term. Levels are generalised Kohn–Sham ones, on the mesh and the lines of symmetry, or for HSE06 on its mesh and at the main method's edges and valleys. Spin–orbit coupling is left out unless it's named, and starts with spin were tried in r²SCAN+rVV10. Each layer's type of structure is assumed, and it may never have been made in that form. The whole upper layer is shifted along the cell's long diagonal, and at each shift only its mean place in the plane is held. Each stacking keeps its symmetry, which in the hollows is threefold. Barriers and stresses are read from a Fourier series through those energies and slopes. Real bilayers switch by moving their walls, so the barrier gives no coercive field. The FFT grids are set by hand, so that compared runs share them, and VASP warns wherever one is under its accurate size.", "definitions": "In the eclipsed stacking the facing anions lie over each other, and the hollow ones are a third and two thirds of the cell's long diagonal from it. A stacking's letters are its planes' sites from the bottom, with capitals for the anions and a space between layers. Two layers are parallel if the sites run the same way from the first plane of each to its second. The binding energy is against the layers alone on the same lattice, per area of one interface, and a spacing is between the facing planes of atoms. The potential's step is the electrostatic potential in the vacuum above less that below, and so is positive where the dipole points up. An electron's vacuum level is that much higher below than above. The polarisation is the dipole per area, which is ε₀ times the step. The moved electrons are those that cross the middle of a gap as the layers are put together.", "known_errors": ["Against measurements, r²SCAN+rVV10's mean absolute error, as a share of their mean, is 16% for the steps of BN's and four dichalcogenides' parallel stacks of 2 to 6 layers (chiefly Wang et al., arXiv:2108.07659, and Cao et al., arXiv:2407.20303; 14 values, mostly too low; 18% in changes between like cases, with 13 of 16 the right way; mark met); 2.8% for a BN bilayer's steps up to 1.7 GPa (arXiv:2609.30491; 5 values, mostly too high; 13% in changes between like cases, with 10 of 10 the right way; mark met); 6% for the splittings at K between the layers of WSe₂ (2 values; 36% in changes between like cases, with 1 of 1 the right way; mark met); 7% for bilayers' shear modes (10 values, mostly too low; 29% in changes between like cases, with 4 of 4 the right way; mark met); 6% for their breathing modes (7 values, mostly too low; 48% in changes between like cases, with 5 of 5 the right way; mark met); 51% for a shear wall's width in WS₂ (Weston et al., arXiv:1911.12664, who don't define it; 1 value, too high; mark missed); 0.3% for hexagonal layers' lattice constants, against their bulk crystals' (11 values, mostly too high; 2.2% in changes between like cases, with 53 of 53 the right way; mark met); 1.6% for the distances between layers' middles, against their bulk crystals' (13 values, mostly too high; 3.4% in changes between like cases, with 67 of 67 the right way; mark met). The marks are our own, and were set beforehand.", "Barriers and binding energies weren't checked against measurements. In an early sample of these bilayers, the bridge's energy differs from the RPA's by 6% (40 cases, and 30% at worst) in r²SCAN+rVV10, and by 77% (40 cases, mostly above, and 124% at worst) in HSE06-D3(BJ). Neither the RPA nor HSE06-D3(BJ) has its own spacings, on which that energy depends steeply.", "The LDA has no long-range dispersion. Its binding energies in an early sample of bilayers differ from r²SCAN+rVV10's by 34% (144 cases, mostly below, and 50% at worst).", "In an early sample, Quantum ESPRESSO differs from VASP by 7% (47 cases, mostly below, and at worst −9.9 against +1.9 mV) in the step, and 11% (56 cases, mostly below, and 18% at worst) in the bridge's energy. Each such percentage is the sum of the differences' sizes over the sum of the values'. A later case can differ by more than the sample's worst.", "A Janus layer's own step differs between the codes through Quantum ESPRESSO's potentials, which were made for PBE. In one MoSSe layer its step is 11% under VASP's with PseudoDojo's and 5% over with SG15's, while harder potentials move VASP's by under 2%.", "Band edges and gaps weren't checked against measurements. These methods' gaps, HSE06's included, are usually under a free layer's quasiparticle gap."], "layers_from_the_bottom": [{"layer": "MoS₂", "structure": "trigonal prismatic (H)", "r²SCAN+rVV10": {"own_lattice_constant_A": 3.171, "strain_percent": 0.45, "size_of_its_own_step_V": 0.0}}, {"layer": "boron phosphide", "structure": "a flat honeycomb", "r²SCAN+rVV10": {"own_lattice_constant_A": 3.199, "strain_percent": -0.41, "size_of_its_own_step_V": 0.0}}], "symmetry": "The two hollow stackings aren't related by symmetry, so they can differ in energy, and their dipoles needn't be opposite.", "lattice_constant_A": {"r²SCAN+rVV10": 3.185, "rev-vdW-DF2": 3.188, "optB86b-vdW": 3.187, "LDA": 3.152}, "binding_energy_in_the_lower_hollow_meV_per_A2": {"r²SCAN+rVV10": 20.28, "LDA": 13.96}, "stackings": {"first hollow": {"sites": "AbA Ba", "spacing_A": {"r²SCAN+rVV10": 3.535, "rev-vdW-DF2": 3.436, "optB86b-vdW": 3.44, "LDA": 3.366}, "potential's_step_mV": {"r²SCAN+rVV10": 122.8, "rev-vdW-DF2": 168.4, "optB86b-vdW": 157.5, "LDA": 168.4, "HSE06-D3(BJ)": 100.7}, "upward_force_left_on_the_upper_layer_eV_per_A_per_cell": {"HSE06-D3(BJ)": -0.083}, "electrons_moved_up_1e12_per_cm2": {"r²SCAN+rVV10": [-5.43]}, "shear_mode_of_rigid_layers_per_cm": {"r²SCAN+rVV10": 11.2, "rev-vdW-DF2": 11.8, "optB86b-vdW": 11.7, "LDA": 12.3}, "breathing_mode_of_rigid_layers_per_cm": {"r²SCAN+rVV10": 52.9, "rev-vdW-DF2": 55.7, "optB86b-vdW": 55.4, "LDA": 52.7}, "gap_eV": {"r²SCAN+rVV10": 0.974, "rev-vdW-DF2": 0.923, "rev-vdW-DF2 with spin–orbit coupling": 0.91, "optB86b-vdW": 0.928, "LDA": 0.805, "HSE06": 1.236}, "valence_and_conduction_edges_against_the_vacuum_above_eV": {"r²SCAN+rVV10": [-5.308, -4.334], "rev-vdW-DF2": [-5.292, -4.369], "rev-vdW-DF2 with spin–orbit coupling": [-5.292, -4.382], "optB86b-vdW": [-5.267, -4.338], "LDA": [-5.291, -4.486], "HSE06": [-5.434, -4.198]}, "their_places": {"r²SCAN+rVV10": ["K, with 1% and 99% on the layers from the bottom", "K, with 100% and 0% on the layers from the bottom"], "rev-vdW-DF2 with spin–orbit coupling": ["K, with 2% and 98% on the layers from the bottom", "K, with 66% and 34% on the layers from the bottom"], "HSE06": ["K, with 1% and 99% on the layers from the bottom", "K, with 100% and 0% on the layers from the bottom"]}}, "second hollow": {"sites": "AbA Cb", "energy_over_the_first_hollow_meV_per_cell": {"r²SCAN+rVV10": -25.38, "rev-vdW-DF2": -28.56, "optB86b-vdW": -28.34, "LDA": -30.85, "HSE06-D3(BJ)": -36.0, "RPA@PBEsol": -25.04}, "spacing_A": {"r²SCAN+rVV10": 3.362, "rev-vdW-DF2": 3.258, "optB86b-vdW": 3.263, "LDA": 3.156}, "potential's_step_mV": {"r²SCAN+rVV10": 246.6, "rev-vdW-DF2": 304.1, "optB86b-vdW": 292.8, "LDA": 317.0, "HSE06-D3(BJ)": 227.5}, "upward_force_left_on_the_upper_layer_eV_per_A_per_cell": {"HSE06-D3(BJ)": -0.093}, "electrons_moved_up_1e12_per_cm2": {"r²SCAN+rVV10": [-9.69]}, "shear_mode_of_rigid_layers_per_cm": {"r²SCAN+rVV10": 28.8, "rev-vdW-DF2": 30.8, "optB86b-vdW": 30.7, "LDA": 33.0}, "breathing_mode_of_rigid_layers_per_cm": {"r²SCAN+rVV10": 57.1, "rev-vdW-DF2": 60.2, "optB86b-vdW": 59.8, "LDA": 61.0}, "gap_eV": {"r²SCAN+rVV10": 1.061, "rev-vdW-DF2": 0.91, "rev-vdW-DF2 with spin–orbit coupling": 0.904, "optB86b-vdW": 0.915, "LDA": 0.795, "HSE06": 1.295}, "valence_and_conduction_edges_against_the_vacuum_above_eV": {"r²SCAN+rVV10": [-5.328, -4.267], "rev-vdW-DF2": [-5.32, -4.41], "rev-vdW-DF2 with spin–orbit coupling": [-5.314, -4.41], "optB86b-vdW": [-5.292, -4.377], "LDA": [-5.333, -4.538], "HSE06": [-5.442, -4.146]}, "their_places": {"r²SCAN+rVV10": ["K, with 10% and 90% on the layers from the bottom", "K, with 48% and 52% on the layers from the bottom"], "rev-vdW-DF2 with spin–orbit coupling": ["K, with 19% and 81% on the layers from the bottom", "K, with 11% and 89% on the layers from the bottom"], "HSE06": ["K, with 10% and 90% on the layers from the bottom", "K, with 38% and 62% on the layers from the bottom"]}}, "bridge": {"sites": "midway between the hollows", "energy_over_the_first_hollow_meV_per_cell": {"r²SCAN+rVV10": -5.05, "LDA": -5.53, "HSE06-D3(BJ)": -6.65, "RPA@PBEsol": -4.65}, "spacing_A": {"r²SCAN+rVV10": 3.498, "LDA": 3.33}, "potential's_step_mV": {"r²SCAN+rVV10": 172.0, "LDA": 227.6, "HSE06-D3(BJ)": 150.0}, "upward_force_left_on_the_upper_layer_eV_per_A_per_cell": {"HSE06-D3(BJ)": -0.082}}, "eclipsed": {"sites": "AbA Ac", "energy_over_the_first_hollow_meV_per_cell": {"r²SCAN+rVV10": 25.59, "rev-vdW-DF2": 25.35, "optB86b-vdW": 25.08, "LDA": 23.36, "HSE06-D3(BJ)": 37.41}, "spacing_A": {"r²SCAN+rVV10": 3.747, "rev-vdW-DF2": 3.643, "optB86b-vdW": 3.646, "LDA": 3.599}, "potential's_step_mV": {"r²SCAN+rVV10": 124.7, "rev-vdW-DF2": 175.2, "optB86b-vdW": 164.2, "LDA": 160.1, "HSE06-D3(BJ)": 96.7}, "upward_force_left_on_the_upper_layer_eV_per_A_per_cell": {"HSE06-D3(BJ)": -0.071}}}, "sliding_between_the_hollows": {"change_in_the_step_from_the_first_to_the_second_mV": {"r²SCAN+rVV10": 123.8, "rev-vdW-DF2": 135.6, "optB86b-vdW": 135.2, "LDA": 148.5, "HSE06-D3(BJ)": 126.8}, "half_the_change_in_polarisation_pC_per_m": {"r²SCAN+rVV10": 0.548, "rev-vdW-DF2": 0.6, "optB86b-vdW": 0.599, "LDA": 0.658, "HSE06-D3(BJ)": 0.562}, "methods_agree_on_that_change's_sign": "yes", "methods_agree_on_the_lower_hollow": "yes", "barrier_from_the_lower_hollow_meV_per_cell": {"r²SCAN+rVV10": 25.64, "LDA": 31.22}, "barrier_from_the_lower_hollow_meV_per_A2": {"r²SCAN+rVV10": 2.918, "LDA": 3.629}, "barrier_from_the_higher_hollow_meV_per_cell": {"r²SCAN+rVV10": 0.26, "LDA": 0.37}, "largest_shear_stress_out_of_the_lower_hollow_MPa": {"r²SCAN+rVV10": 534.0, "rev-vdW-DF2": 607.0, "optB86b-vdW": 601.0, "LDA": 689.0}}, "r²SCAN+rVV10_along_the_long_diagonal": {"shift_from_the_eclipsed_stacking_A": [0.0, 0.92, 1.839, 2.299, 2.759, 3.218, 3.678, 4.598], "energy_meV_per_cell": [25.59, 11.72, 0.0, 0.05, -5.05, -17.16, -25.38, 5.57], "spacing_A": [3.747, 3.629, 3.535, 3.536, 3.498, 3.415, 3.362, 3.578], "potential's_step_mV": [124.7, 137.5, 122.8, 135.7, 172.0, 220.5, 246.6, 167.4]}, "second_code": {"method": "rev-vdW-DF2 in Quantum ESPRESSO, with PseudoDojo's norm-conserving potentials at 90 Ry, on VASP's structures", "bridge's_energy_over_the_first_hollow_meV_per_cell": {"VASP": -5.45, "Quantum ESPRESSO": -5.47}, "first_hollow's_step_mV": {"VASP": 168.4, "Quantum ESPRESSO": 164.8}}, "r²SCAN+rVV10_structure_in_the_second_hollow": {"cell_A": [[2.7587, -1.5927, 0.0], [2.7587, 1.5927, 0.0], [0.0, 0.0, 21.0]], "fractional_positions": {"S": "0.0000 0.0000 0.3468; 0.0000 0.0000 0.4948", "Mo": "0.3333 0.3333 0.4208", "P": "0.6667 0.6667 0.6547", "B": "0.3333 0.3333 0.6551"}}, "run_times": ["rev-vdW-DF2 single point in Quantum ESPRESSO, 3 runs (5 atoms): 118 to 172 s each on 16 vCPUs (Intel Xeon)."]}